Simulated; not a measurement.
{"material": "ScAs on GaP(001)", "family": "semiconductors under one contact", "design": {"semiconductor": "GaP", "face": "(001)", "contact": "ScAs"}, "name": "ScAs on GaP(001)", "semiconductor": "GaP", "semiconductor_face": "(001)", "contact": "ScAs", "contact_structure": "rock salt", "contact_space_group": "Fm-3m", "spin": "none, so any magnetic order is left out", "terminating_element": null, "segregated_element": null, "method": "Periodic cells of alternating semiconductor and contact, each with two interfaces and its own orientation of the contact, which takes the strain. The learned potential PET-MAD chose each cell's endings and arrangement. Our DFT code then relaxed all but the semiconductor's middle in r²SCAN (PAW, 480 eV). A barrier joins r²SCAN's Fermi level to the bulk's HSE06 band edges through the electrostatic potential in that middle, with spin–orbit coupling in the valence edge. It and the interface energy are means of the cell's two interfaces. The interface energy is against the bulk semiconductor and the strained contact, whose strain energy is the learned potential's, at the chemical potentials given, which are in the middle of any range that is left free, and against the pure element for any added atoms. That with no reservoir has each cell at the potentials that favour it least, of those that the two crystals allow. A relaxation has settled once its forces are under 0.12 eV/Å and the next step promises under 0.03 eV, or once they are under 0.35 eV/Å and two steps have gained under 0.03 eV.", "check_against_measurements": {"summary": "The calculated electron barriers were compared with 84 published values, for cleanly laid metals and a few silicides on 16 semiconductors, and their difference between two semiconductors under one contact was 0.42 eV off (root mean square), or 0.38 eV without two partly finished cases. Diamond, SiC, GaN and ZnO were then set aside, as their barriers had been 0.6 to 1.2 eV off in separate checks of changing the contact, and on the other eleven it was 0.30 eV off, against 0.58 eV for predicting none, with barriers that were 0.16 eV too low on average, and nearly 0.4 eV on ZnS, ZnTe and CdTe. The difference between two contacts on one III–V crystal was worse than predicting none, and so was that between two nitrides or other such compounds on Si or Ge. On Ge, counting a later comparison, six of the seven contacts that were calculated under 0.35 eV measure 0.49 to 0.60. The ordered alloys, InAs, GaSb, AlSb, AlP, BP, BAs, BeTe, CdSe, the polar faces of CdS, compound contacts on any of these but Si and Ge, hole barriers, interface energies and the effect of changing the face are unchecked.", "properties": {"electron barrier": {"bar": "missed, with an error in a change of 0.42 eV, against a bar of 0.40 and 1.50 for predicting no change, once two partly finished cases are counted", "least_change_taken_as_resolved": "0.45 eV"}}, "failed": {"a barrier's change between two contacts on one III–V crystal": "an error in a change of 0.22 eV, against a bar of 0.40 and 0.17 for predicting no change", "a barrier's change between two nitrides or other such compounds on Si or Ge": "an error in a change of 0.36 eV, against a bar of 0.40 and 0.26 for predicting no change"}}, "notes": ["arsenic's chemical potential is against its layers as r²SCAN relaxed them, which lie much further apart than in grey arsenic", "every interface is clean and at 0 K; the search lets the outer 3 to 4 Å of each crystal mix, which for a reactive metal can take up most or all of the contact, as that may be only 11 Å thick", "the search is short and can miss the lowest arrangement, and the barriers have no image lowering or band bending", "the k-mesh is shifted to leave out the zone's centre, so states at a band's very edge aren't sampled; a negative barrier means that the Fermi level lies in the band, and its size is rough", "VASP supplied the band edges' small steps from the k-mesh to the true extrema, and the spin–orbit shift"], "electron_barrier_eV": 1.07, "hole_barrier_eV": 1.16, "hse06_band_gap_eV": 2.23, "interface_energy_J_per_m2": 1.06, "interface_energy_with_no_reservoir_J_per_m2": 1.59, "values_are": "means over the cells", "cells_without_a_result": 0, "barrier_standard_error_eV": 0.36, "barrier_standard_error_is": "from the difference between a cell's two interfaces", "chemical_potentials_against_the_elements_eV": {"Ga": -0.53, "P": -0.53, "Sc": -1.61, "As": -1.61}, "cells": [{"contact_face": "(100)", "contact_strains_percent": [-0.4, -0.4], "area_angstrom2": 59.4, "formula": "As20Ga31P32Sc23", "electron_barrier_eV": 0.94, "hole_barrier_eV": 1.29, "interface_energy_J_per_m2": 0.95, "rough_electron_barriers_at_the_semiconductors_upper_and_lower_faces_from_the_field_in_its_middle_eV": [0.33, 1.55], "depth_of_the_deepest_atom_whose_bonding_differs_from_the_bulks_angstrom": 4.1, "k_mesh": [4, 4, 1], "largest_force_eV_per_angstrom": 0.058, "relaxation_settled": true, "thickest_mixed_layer_angstrom": 0.5, "contact_atoms": 43, "contact_atoms_over_3.6_angstrom_from_the_semiconductors": 28, "structure_from_the_learned_potential": {"lattice_angstrom": [[7.707, 0.0, 0.0], [0.0, 7.707, 0.0], [-1.967, 1.864, 36.075]], "species": ["As", "As", "Sc", "As", "As", "Sc", "Sc", "Sc", "As", "Sc", "Sc", "As", "As", "As", "Sc", "Sc", "Ga", "Sc", "P", "P", "P", "P", "Ga", "Ga", "Ga", "Ga", "P", "P", "P", "P", "Ga", "Ga", "Ga", "Ga", "P", "P", "P", "P", "Ga", "Ga", "Ga", "Ga", "P", "P", "P", "P", "Ga", "Ga", "Ga", "Ga", "P", "P", "P", "P", "Ga", "Ga", "Ga", "Ga", "P", "P", "P", "P", "Ga", "Ga", "Ga", "Ga", "P", "P", "P", "P", "Ga", "Ga", "Ga", "Ga", "P", "P", "P", "P", "Sc", "Sc", "Ga", "Ga", "Sc", "Sc", "Sc", "Sc", "As", "As", "As", "As", "Sc", "Sc", "As", "As", "As", "As", "Sc", "Sc", "Sc", "As", "Sc", "As", "Sc", "As", "Sc", "As"], "cartesian_positions_angstrom": [[0.042, 5.802, -15.853], [0.043, 1.922, -15.854], [2.0, 7.714, -15.854], [3.899, 5.76, -15.769], [3.898, 1.963, -15.769], [5.795, 7.716, -15.804], [5.844, 3.862, -15.78], [1.947, 3.862, -15.792], [2.016, 7.712, -13.156], [0.017, 5.889, -13.16], [0.018, 1.828, -13.161], [5.803, 7.712, -13.058], [1.922, 3.858, -13.017], [5.893, 3.857, -12.959], [3.938, 5.755, -12.941], [3.938, 1.963, -12.94], [0.139, 3.852, -11.174], [2.097, -0.001, -10.563], [3.797, 5.767, -10.292], [3.798, 1.934, -10.292], [0.037, 1.776, -10.22], [0.035, 5.927, -10.22], [5.703, 5.829, -8.935], [5.704, 1.879, -8.934], [1.986, 5.6, -8.795], [1.988, 2.105, -8.794], [1.933, -0.002, -7.541], [5.784, 3.854, -7.575], [5.776, -0.0, -7.512], [1.921, 3.852, -7.33], [3.936, 3.855, -6.112], [3.862, 0.001, -6.152], [-0.085, 3.854, -6.107], [-0.007, 0.0, -6.16], [3.854, 5.781, -4.769], [3.854, 1.927, -4.769], [0.0, 5.781, -4.769], [0.0, 1.927, -4.769], [5.781, 1.927, -3.406], [5.781, 5.781, -3.406], [1.927, 1.927, -3.406], [1.927, 5.781, -3.406], [5.781, 3.854, -2.044], [5.781, 0.0, -2.044], [1.927, 3.854, -2.044], [1.927, 0.0, -2.044], [0.0, 0.0, -0.681], [0.0, 3.854, -0.681], [3.854, 0.0, -0.681], [3.854, 3.854, -0.681], [0.0, 1.927, 0.681], [0.0, 5.781, 0.681], [3.854, 1.927, 0.681], [3.854, 5.781, 0.681], [1.927, 5.781, 2.044], [1.927, 1.927, 2.044], [5.781, 5.781, 2.044], [5.781, 1.927, 2.044], [1.927, 0.0, 3.406], [1.927, 3.854, 3.406], [5.781, 0.0, 3.406], [5.781, 3.854, 3.406], [3.854, 3.854, 4.769], [3.854, 0.0, 4.769], [7.708, 3.854, 4.769], [7.708, 0.0, 4.769], [3.854, 5.777, 6.1], [3.852, 1.927, 6.214], [7.706, 5.781, 6.212], [7.708, 1.923, 6.1], [2.045, 5.761, 7.516], [5.902, 1.91, 7.52], [5.662, 5.76, 7.521], [1.806, 1.909, 7.524], [1.994, 7.663, 9.081], [1.87, 3.819, 9.078], [5.842, 3.817, 9.08], [5.718, 7.666, 9.079], [3.853, 1.916, 9.446], [0.0, 5.769, 9.451], [0.007, 1.463, 9.606], [3.859, 5.334, 9.615], [1.931, 7.678, 12.015], [5.783, 7.677, 12.006], [1.93, 3.824, 12.014], [5.784, 3.825, 12.007], [0.003, 1.898, 12.031], [3.856, 5.751, 12.042], [3.856, 1.896, 12.024], [0.003, 5.75, 12.027], [3.855, 1.878, 14.782], [0.004, 5.732, 14.783], [1.936, 7.654, 14.735], [5.778, 7.656, 14.723], [1.926, 3.803, 14.735], [5.789, 3.801, 14.723], [3.856, 5.721, 14.834], [0.006, 1.867, 14.82], [1.932, 3.807, 17.534], [0.004, 5.728, 17.507], [1.933, 7.647, 17.535], [0.011, 1.873, 17.501], [5.784, 3.8, 17.501], [3.857, 5.727, 17.526], [5.783, 7.654, 17.501], [3.85, 1.874, 17.505]]}, "structure_relaxed_in_r2scan": {"lattice_angstrom": [[7.707, 0.0, 0.0], [0.0, 7.707, 0.0], [-1.963, 1.86, 36.089]], "species": ["As", "As", "Sc", "As", "As", "Sc", "Sc", "Sc", "As", "Sc", "Sc", "As", "As", "As", "Sc", "Sc", "Ga", "Sc", "P", "P", "P", "P", "Ga", "Ga", "Ga", "Ga", "P", "P", "P", "P", "Ga", "Ga", "Ga", "Ga", "P", "P", "P", "P", "Ga", "Ga", "Ga", "Ga", "P", "P", "P", "P", "Ga", "Ga", "Ga", "Ga", "P", "P", "P", "P", "Ga", "Ga", "Ga", "Ga", "P", "P", "P", "P", "Ga", "Ga", "Ga", "Ga", "P", "P", "P", "P", "Ga", "Ga", "Ga", "Ga", "P", "P", "P", "P", "Sc", "Sc", "Ga", "Ga", "Sc", "Sc", "Sc", "Sc", "As", "As", "As", "As", "Sc", "Sc", "As", "As", "As", "As", "Sc", "Sc", "Sc", "As", "Sc", "As", "Sc", "As", "Sc", "As"], "cartesian_positions_angstrom": [[0.042, 5.8, -15.871], [0.043, 1.919, -15.871], [1.991, 7.712, -15.886], [3.896, 5.762, -15.779], [3.894, 1.957, -15.779], [5.799, 7.713, -15.816], [5.834, 3.858, -15.805], [1.954, 3.86, -15.816], [2.009, 7.711, -13.188], [0.017, 5.874, -13.207], [0.017, 1.841, -13.208], [5.818, 7.712, -13.034], [1.934, 3.858, -13.005], [5.886, 3.857, -12.956], [3.941, 5.767, -12.975], [3.941, 1.948, -12.975], [0.169, 3.856, -11.16], [2.126, 0.001, -10.623], [3.789, 5.757, -10.292], [3.789, 1.952, -10.292], [0.041, 1.775, -10.222], [0.04, 5.937, -10.222], [5.705, 5.838, -8.959], [5.705, 1.872, -8.959], [1.979, 5.612, -8.799], [1.979, 2.098, -8.799], [1.94, 0.001, -7.528], [5.776, 3.855, -7.587], [5.778, 0.001, -7.506], [1.915, 3.855, -7.333], [3.93, 3.854, -6.128], [3.86, 0.0, -6.159], [-0.089, 3.854, -6.123], [0.001, 0.0, -6.169], [3.854, 5.781, -4.769], [3.854, 1.927, -4.769], [0.0, 5.781, -4.769], [0.0, 1.927, -4.769], [5.781, 1.927, -3.406], [5.781, 5.781, -3.406], [1.927, 1.927, -3.406], [1.927, 5.781, -3.406], [5.781, 3.854, -2.044], [5.781, 0.0, -2.044], [1.927, 3.854, -2.044], [1.927, 0.0, -2.044], [0.0, 0.0, -0.681], [0.0, 3.854, -0.681], [3.854, 0.0, -0.681], [3.854, 3.854, -0.681], [0.0, 1.927, 0.681], [0.0, 5.781, 0.681], [3.854, 1.927, 0.681], [3.854, 5.781, 0.681], [1.927, 5.781, 2.044], [1.927, 1.927, 2.044], [5.781, 5.781, 2.044], [5.781, 1.927, 2.044], [1.927, 0.0, 3.406], [1.927, 3.854, 3.406], [5.781, 0.0, 3.406], [5.781, 3.854, 3.406], [3.854, 3.854, 4.769], [3.854, 0.0, 4.769], [7.708, 3.854, 4.769], [7.708, 0.0, 4.769], [3.855, 5.779, 6.096], [3.856, 1.924, 6.183], [7.711, 5.778, 6.184], [7.708, 1.925, 6.095], [2.047, 5.77, 7.532], [5.9, 1.917, 7.532], [5.666, 5.771, 7.527], [1.812, 1.918, 7.527], [1.948, 7.683, 9.109], [1.906, 3.826, 9.11], [5.799, 3.83, 9.109], [5.757, 7.68, 9.11], [3.853, 1.891, 9.438], [-0.002, 5.741, 9.437], [0.002, 1.622, 9.624], [3.855, 5.478, 9.631], [1.928, 7.668, 12.028], [5.781, 7.669, 12.02], [1.929, 3.816, 12.029], [5.781, 3.815, 12.019], [0.001, 1.887, 12.052], [3.854, 5.741, 12.061], [3.855, 1.888, 12.036], [0.003, 5.742, 12.036], [3.853, 1.87, 14.794], [0.0, 5.724, 14.796], [1.935, 7.644, 14.758], [5.776, 7.647, 14.744], [1.923, 3.794, 14.758], [5.788, 3.791, 14.744], [3.856, 5.712, 14.836], [0.006, 1.858, 14.818], [1.931, 3.799, 17.526], [0.003, 5.721, 17.523], [1.932, 7.642, 17.526], [0.01, 1.865, 17.502], [5.783, 3.793, 17.496], [3.857, 5.719, 17.537], [5.782, 7.647, 17.497], [3.851, 1.867, 17.523]]}}, {"contact_face": "(100)", "contact_strains_percent": [-0.4, -0.4], "area_angstrom2": 74.3, "formula": "As25Ga48P45Sc26", "electron_barrier_eV": 1.21, "hole_barrier_eV": 1.03, "interface_energy_J_per_m2": 1.16, "rough_electron_barriers_at_the_semiconductors_upper_and_lower_faces_from_the_field_in_its_middle_eV": [1.58, 0.84], "k_mesh": [4, 4, 1], "largest_force_eV_per_angstrom": 0.051, "relaxation_settled": true, "thickest_mixed_layer_angstrom": 0.5, "contact_atoms": 51, "contact_atoms_over_3.6_angstrom_from_the_semiconductors": 31, "structure_from_the_learned_potential": {"lattice_angstrom": [[3.854, 7.707, 0.0], [-7.707, 3.854, 0.0], [-0.529, 5.074, 39.809]], "species": ["As", "As", "Sc", "As", "As", "Sc", "Sc", "Sc", "Sc", "As", "Sc", "Sc", "As", "Sc", "Sc", "Sc", "As", "As", "As", "As", "Ga", "Ga", "Ga", "Ga", "Sc", "P", "P", "P", "P", "P", "Ga", "Ga", "Ga", "Ga", "Ga", "P", "P", "P", "P", "P", "Ga", "Ga", "Ga", "Ga", "Ga", "P", "P", "P", "P", "P", "Ga", "Ga", "Ga", "Ga", "Ga", "P", "P", "P", "P", "P", "Ga", "Ga", "Ga", "Ga", "Ga", "P", "P", "P", "P", "P", "Ga", "Ga", "Ga", "Ga", "Ga", "P", "P", "P", "P", "P", "Ga", "Ga", "Ga", "Ga", "Ga", "P", "P", "P", "P", "P", "Ga", "Ga", "Ga", "Ga", "Ga", "P", "P", "P", "P", "P", "Ga", "Ga", "Ga", "Ga", "Ga", "P", "P", "P", "P", "P", "Ga", "Ga", "Ga", "Ga", "Sc", "As", "As", "As", "As", "Sc", "Sc", "As", "Sc", "Sc", "Sc", "Sc", "Sc", "As", "Sc", "As", "As", "Sc", "As", "As", "Sc", "As", "Sc", "As", "Sc", "As", "Sc", "As", "Sc", "As"], "cartesian_positions_angstrom": [[-2.177, 3.002, -16.62], [-1.38, 8.435, -16.643], [-1.781, 5.728, -16.639], [-4.504, 6.096, -16.569], [0.934, 5.353, -16.575], [-4.085, 8.784, -16.608], [0.513, 2.657, -16.565], [-4.856, 3.409, -16.582], [1.308, 8.028, -16.598], [-7.562, 3.791, -16.48], [-2.152, 3.074, -14.004], [-1.489, 8.377, -14.028], [-1.799, 5.735, -13.928], [-4.466, 6.073, -13.932], [0.851, 5.341, -13.936], [-7.533, 3.796, -13.82], [-4.16, 8.778, -13.747], [0.543, 2.667, -13.683], [-4.864, 3.38, -13.6], [1.274, 8.043, -13.44], [-0.692, 3.629, -11.564], [-3.269, 7.9, -11.534], [-3.35, 3.722, -11.518], [-0.69, 7.789, -11.435], [2.068, 7.741, -10.79], [-3.841, 5.798, -10.423], [0.045, 5.726, -10.399], [-3.844, 9.767, -10.254], [-0.057, 1.844, -10.203], [-3.798, 1.914, -10.055], [-5.769, 5.754, -8.952], [-1.926, 5.805, -8.95], [1.979, 5.635, -8.815], [-1.98, 9.688, -8.79], [-1.843, 1.991, -8.651], [1.916, 7.645, -7.484], [-1.937, 7.699, -7.536], [-5.784, 7.622, -7.494], [-5.762, 3.898, -7.493], [-1.929, 3.945, -7.463], [-0.031, 7.701, -6.125], [-3.864, 3.867, -6.104], [-3.839, 7.699, -6.124], [0.018, -0.001, -6.12], [0.003, 3.861, -6.106], [-3.854, 1.927, -4.769], [-3.854, 5.781, -4.769], [-3.854, 9.634, -4.769], [0.0, 1.927, -4.769], [0.0, 5.781, -4.769], [1.927, 5.781, -3.406], [-1.927, 1.927, -3.406], [-1.927, 5.781, -3.406], [-1.927, 9.634, -3.406], [-5.781, 5.781, -3.406], [1.927, 7.708, -2.044], [-1.927, 3.854, -2.044], [-1.927, 7.708, -2.044], [-5.781, 3.854, -2.044], [1.927, 3.854, -2.044], [-3.854, 7.708, -0.681], [0.0, 0.0, -0.681], [0.0, 3.854, -0.681], [0.0, 7.708, -0.681], [-3.854, 3.854, -0.681], [-3.854, 9.634, 0.681], [0.0, 1.927, 0.681], [0.0, 5.781, 0.681], [0.0, 9.634, 0.681], [-3.854, 5.781, 0.681], [-1.927, 5.781, 2.044], [-1.927, 9.634, 2.044], [-5.781, 5.781, 2.044], [1.927, 5.781, 2.044], [-1.927, 1.927, 2.044], [-1.927, 7.708, 3.406], [-5.781, 3.854, 3.406], [1.927, 3.854, 3.406], [1.927, 7.708, 3.406], [-1.927, 3.854, 3.406], [0.0, 3.854, 4.769], [0.0, 7.708, 4.769], [-3.854, 3.854, 4.769], [-3.854, 7.708, 4.769], [-3.854, 11.561, 4.769], [-0.008, 5.783, 6.121], [0.006, 9.631, 6.121], [-3.835, 5.786, 6.13], [-3.855, 9.634, 6.136], [-0.02, 1.92, 6.13], [-5.782, 5.781, 7.463], [1.912, 5.807, 7.489], [-1.912, 9.609, 7.489], [-1.908, 5.766, 7.522], [-1.946, 1.943, 7.522], [-5.686, 3.844, 8.802], [1.828, 3.862, 8.802], [1.929, 7.724, 8.876], [-1.931, 7.691, 8.877], [-1.929, 3.854, 8.923], [-7.594, 3.924, 10.109], [-3.968, 7.636, 10.108], [0.0, 7.706, 10.265], [-3.839, 3.903, 10.314], [-0.018, 3.806, 10.315], [-3.857, 9.633, 11.315], [0.23, 1.857, 11.63], [-4.089, 5.85, 11.631], [-3.788, 1.932, 11.715], [-0.069, 5.773, 11.717], [-2.043, 9.178, 12.712], [2.039, 6.237, 12.717], [-1.696, 1.185, 12.752], [-2.162, 6.521, 12.755], [-5.783, 5.781, 13.842], [-6.176, 3.105, 14.727], [-5.39, 8.465, 14.734], [-0.762, 2.333, 14.879], [-3.096, 5.385, 14.882], [-0.363, 5.049, 14.994], [-3.489, 2.67, 14.991], [-0.002, 7.712, 15.138], [2.665, 7.36, 15.196], [-2.671, 8.063, 15.192], [-6.138, 3.131, 17.686], [2.282, 4.595, 17.704], [-0.745, 2.309, 17.71], [-5.779, 5.79, 17.621], [-3.107, 5.411, 17.718], [-0.39, 4.996, 17.714], [-3.464, 2.724, 17.701], [-0.0, 7.712, 17.796], [2.722, 7.311, 17.808], [-2.726, 8.116, 17.801], [-3.465, 2.706, 20.46], [-3.073, 5.396, 20.491], [-5.78, 5.786, 20.413], [-5.409, 8.483, 20.485], [-0.383, 5.009, 20.486], [-0.001, 7.71, 20.527], [-2.704, 8.098, 20.484], [-6.157, 3.091, 20.448], [2.7, 7.324, 20.505], [-0.771, 2.319, 20.48]]}, "structure_relaxed_in_r2scan": {"lattice_angstrom": [[3.854, 7.707, 0.0], [-7.707, 3.854, 0.0], [-0.621, 5.066, 39.822]], "species": ["As", "As", "Sc", "As", "As", "Sc", "Sc", "Sc", "Sc", "As", "Sc", "Sc", "As", "Sc", "Sc", "Sc", "As", "As", "As", "As", "Ga", "Ga", "Ga", "Ga", "Sc", "P", "P", "P", "P", "P", "Ga", "Ga", "Ga", "Ga", "Ga", "P", "P", "P", "P", "P", "Ga", "Ga", "Ga", "Ga", "Ga", "P", "P", "P", "P", "P", "Ga", "Ga", "Ga", "Ga", "Ga", "P", "P", "P", "P", "P", "Ga", "Ga", "Ga", "Ga", "Ga", "P", "P", "P", "P", "P", "Ga", "Ga", "Ga", "Ga", "Ga", "P", "P", "P", "P", "P", "Ga", "Ga", "Ga", "Ga", "Ga", "P", "P", "P", "P", "P", "Ga", "Ga", "Ga", "Ga", "Ga", "P", "P", "P", "P", "P", "Ga", "Ga", "Ga", "Ga", "Ga", "P", "P", "P", "P", "P", "Ga", "Ga", "Ga", "Ga", "Sc", "As", "As", "As", "As", "Sc", "Sc", "As", "Sc", "Sc", "Sc", "Sc", "Sc", "As", "Sc", "As", "As", "Sc", "As", "As", "Sc", "As", "Sc", "As", "Sc", "As", "Sc", "As", "Sc", "As"], "cartesian_positions_angstrom": [[-2.086, 3.03, -16.647], [-1.297, 8.44, -16.659], [-1.691, 5.736, -16.649], [-4.412, 6.11, -16.575], [1.015, 5.349, -16.607], [-3.992, 8.802, -16.612], [0.604, 2.66, -16.592], [-4.771, 3.416, -16.624], [1.406, 8.04, -16.564], [-7.451, 3.8, -16.541], [-2.06, 3.081, -14.052], [-1.315, 8.391, -14.019], [-1.715, 5.76, -13.895], [-4.398, 6.097, -13.945], [0.949, 5.37, -13.99], [-7.474, 3.815, -13.881], [-4.05, 8.78, -13.751], [0.605, 2.701, -13.665], [-4.76, 3.398, -13.63], [1.449, 8.059, -13.736], [-0.682, 3.67, -11.543], [-3.31, 7.908, -11.47], [-3.347, 3.702, -11.51], [-0.801, 7.714, -11.427], [1.944, 7.762, -11.006], [-3.881, 5.775, -10.403], [-0.004, 5.711, -10.321], [-3.907, 9.82, -10.257], [-0.125, 1.803, -10.231], [-3.835, 1.894, -10.064], [-5.828, 5.73, -8.984], [-1.977, 5.804, -8.919], [1.942, 5.676, -8.826], [-2.02, 9.703, -8.822], [-1.901, 1.958, -8.675], [1.897, 7.648, -7.462], [-1.963, 7.72, -7.529], [-5.801, 7.62, -7.52], [-5.786, 3.899, -7.482], [-1.944, 3.92, -7.457], [-0.041, 7.703, -6.13], [-3.873, 3.863, -6.112], [-3.868, 7.696, -6.139], [-0.008, -0.002, -6.122], [-0.0, 3.857, -6.123], [-3.854, 1.927, -4.769], [-3.854, 5.781, -4.769], [-3.854, 9.634, -4.769], [0.0, 1.927, -4.769], [0.0, 5.781, -4.769], [1.927, 5.781, -3.406], [-1.927, 1.927, -3.406], [-1.927, 5.781, -3.406], [-1.927, 9.634, -3.406], [-5.781, 5.781, -3.406], [1.927, 7.708, -2.044], [-1.927, 3.854, -2.044], [-1.927, 7.708, -2.044], [-5.781, 3.854, -2.044], [1.927, 3.854, -2.044], [-3.854, 7.708, -0.681], [0.0, 0.0, -0.681], [0.0, 3.854, -0.681], [0.0, 7.708, -0.681], [-3.854, 3.854, -0.681], [-3.854, 9.634, 0.681], [0.0, 1.927, 0.681], [0.0, 5.781, 0.681], [0.0, 9.634, 0.681], [-3.854, 5.781, 0.681], [-1.927, 5.781, 2.044], [-1.927, 9.634, 2.044], [-5.781, 5.781, 2.044], [1.927, 5.781, 2.044], [-1.927, 1.927, 2.044], [-1.927, 7.708, 3.406], [-5.781, 3.854, 3.406], [1.927, 3.854, 3.406], [1.927, 7.708, 3.406], [-1.927, 3.854, 3.406], [0.0, 3.854, 4.769], [0.0, 7.708, 4.769], [-3.854, 3.854, 4.769], [-3.854, 7.708, 4.769], [-3.854, 11.561, 4.769], [-0.005, 5.783, 6.119], [0.007, 9.632, 6.119], [-3.837, 5.786, 6.129], [-3.853, 9.634, 6.131], [-0.016, 1.922, 6.129], [-5.78, 5.782, 7.468], [1.914, 5.804, 7.485], [-1.913, 9.613, 7.485], [-1.91, 5.766, 7.516], [-1.943, 1.943, 7.516], [-5.681, 3.844, 8.803], [1.83, 3.865, 8.803], [1.941, 7.725, 8.863], [-1.937, 7.692, 8.863], [-1.926, 3.855, 8.916], [-7.592, 3.917, 10.113], [-3.966, 7.648, 10.113], [0.002, 7.709, 10.238], [-3.834, 3.904, 10.315], [-0.017, 3.808, 10.316], [-3.852, 9.636, 11.331], [0.223, 1.859, 11.626], [-4.073, 5.852, 11.626], [-3.78, 1.925, 11.694], [-0.068, 5.788, 11.693], [-2.019, 9.174, 12.703], [2.025, 6.244, 12.706], [-1.711, 1.186, 12.748], [-2.137, 6.521, 12.746], [-5.779, 5.785, 13.835], [-6.167, 3.084, 14.724], [-5.395, 8.485, 14.727], [-0.759, 2.313, 14.878], [-3.092, 5.401, 14.877], [-0.379, 5.044, 15.064], [-3.472, 2.67, 15.048], [0.0, 7.709, 15.118], [2.669, 7.353, 15.221], [-2.672, 8.067, 15.213], [-6.14, 3.122, 17.727], [2.29, 4.597, 17.746], [-0.744, 2.308, 17.752], [-5.777, 5.788, 17.622], [-3.1, 5.412, 17.761], [-0.387, 4.998, 17.735], [-3.461, 2.722, 17.719], [0.001, 7.714, 17.81], [2.72, 7.311, 17.818], [-2.717, 8.116, 17.804], [-3.46, 2.712, 20.472], [-3.07, 5.399, 20.491], [-5.772, 5.786, 20.429], [-5.398, 8.483, 20.479], [-0.388, 5.011, 20.506], [0.002, 7.711, 20.522], [-2.697, 8.096, 20.488], [-6.159, 3.095, 20.458], [2.699, 7.328, 20.514], [-0.769, 2.316, 20.486]]}}], "notes_on_the_results": {"notes": ["the search could add or remove atoms at the chemical potentials given, as if from a reservoir, and the interface energy includes what that gained; had the two crystals been their only source, with pure elements left over, the same cells would give 1.59 J/m², or less if those elements reacted in turn"]}, "run_times": ["structure search with the learned potential PET-MAD, 2 runs (106 to 144 atoms): 554 to 768 s each on 16 vCPUs (AMD EPYC).", "r²SCAN relaxation in our DFT code, 2 runs (106 to 144 atoms): 77 to 213 s each on 16 vCPUs (AMD EPYC, Intel Xeon).", "r²SCAN single point in our DFT code (106 atoms): 501 s on 16 vCPUs (Intel Xeon).", "r²SCAN single point in our DFT code (144 atoms): 472 s on 16 vCPUs (AMD EPYC)."]}